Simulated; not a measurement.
{"formula": "IrSn2", "space_group": "Fm-3m", "property": "vacancy", "of": {"defect": "Ir vacancy", "charge": 0}, "method": {"name": "r²SCAN supercell, relaxed in a fixed cell", "program": "dft", "known_error": "In 25 pure metals the vacancy's energy was 0.3 eV from the measured one on average and up to 1.1 eV off; no alloy or metallic compound was checked, and of magnetic compounds only two oxides, whose O vacancies were 0.3 and 0.9 eV too high."}, "notes": ["It is in a supercell of 48 atoms that repeats every 11.0 Å.", "In the compound the chemical potential of Ir is at most its element's, and wherever it is lower, the vacancy costs less by as much.", "The values leave out spin–orbit coupling."], "caution": "The crystal's structure or ground state is in some doubt; see the notes after the results.", "values": {"formation_energy_with_its_atom_put_in_its_element_eV": 1.53, "the_same_with_no_atom_moved_eV": 1.56, "element_as": "fcc Ir (space group Fm-3m)", "change_of_net_moment_muB": 0.0}, "structure": {"cell": {"a": 6.367}, "sites": [["Ir", "4a", 0, 0, 0], ["Sn", "8c", 0.25, 0.25, 0.25]], "relaxed_in": "r²SCAN", "starting_structure": "a measured one from the Crystallography Open Database"}, "ground_state": {"method": "r²SCAN", "program": "dft", "energy_above_hull_meV_per_atom": 0, "magnetic_order": "none"}, "notes_on_the_results": {"notes": ["Relaxing moves the nearest atoms: 8 Sn by 0.02 Å inwards on average.", "A learned potential (PET-OMat) gave DFT its first guess, and found no other low minimum by pushing the atoms around this vacancy.", "The remaining notes are on the crystal's structure and ground state.", "Learned potentials relaxed some other structures of this formula and put them higher, and DFT didn't calculate them, so one may still be lower."]}, "run_times": {"this_property": ["The learned potential PET-OMat, relaxations of a supercell with a vacancy (47 atoms, 1 defect position): 16 s on 16 vCPUs (AMD EPYC).", "r²SCAN relaxation in a fixed cell, 2 runs (3×3×3 k-mesh, 3 steps): 40 s (48 atoms) and 78 s (47 atoms) on 16 vCPUs.", "r²SCAN single point, 3 runs (47 atoms): from 30 s (6×6×6 k-mesh) to 70 s (3×3×3 k-mesh, spin-polarised) on 16 vCPUs, summing to 2.3 min.", "r²SCAN single point, 3 runs: from 2 s (3 atoms, 432 k-points) to 34 s (47 atoms, 3×3×3 k-mesh) on 4 vCPUs, summing to 42 s.", "Together these used 76 vCPU-minutes.", "Its runs, timed or not, include those on the perfect crystal, but not any shared ones behind its element's energy."]}}